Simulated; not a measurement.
{"material": "CuZn on ZnO(0001)", "family": "contacts to zinc oxide and gallium oxide", "design": {"semiconductor": "ZnO", "face": "(0001)", "contact": "CuZn"}, "name": "CuZn on ZnO(0001)", "semiconductor": "ZnO", "semiconductor_face": "(0001)", "contact": "CuZn", "contact_structure": "relaxed from COD 9008814", "contact_space_group": "Pm-3m", "spin": "none, so any magnetic order is left out", "terminating_element": null, "segregated_element": null, "method": "Periodic cells of alternating semiconductor and contact, each with two interfaces and its own orientation of the contact, which takes the strain. The learned potential PET-MAD chose each cell's endings and arrangement. Our DFT code then relaxed all but the semiconductor's middle in r²SCAN (PAW, 480 eV). A barrier joins r²SCAN's Fermi level to the bulk's HSE06 band edges through the electrostatic potential in that middle, with spin–orbit coupling in the valence edge. It is the named face's, and the interface energy is the mean of that face's and the opposite one's. The interface energy is against the bulk semiconductor and the strained contact, whose strain energy is the learned potential's, at the chemical potentials given, which are in the middle of any range that is left free, and against the pure element for any added atoms. That with no reservoir has each cell at the potentials that favour it least, of those that the two crystals allow. A relaxation has settled once its forces are under 0.12 eV/Å and the next step promises under 0.03 eV, or once they are under 0.35 eV/Å and two steps have gained under 0.03 eV.", "check_against_measurements": {"summary": "This method failed its comparison with measurements on such contacts. Against published electron barriers of 28 contacts on ZnO and β-Ga₂O₃, it was 0.57 eV off (root mean square), and 0.28 eV too low on average. The difference between two contacts was 0.75 eV off, which is worse than the 0.25 eV of predicting none, as it makes barriers vary with the metal far more than measured ones do. Compounds and interface energies are unchecked. That comparison came before the search was made to favour stoichiometric faces, and a rerun of most of its cases was still worse than predicting none. The calculated gaps of ZnO and β-Ga₂O₃ are only 2.50 and 4.19 eV, against a measured 3.35 (as quoted in Allen's thesis, University of Canterbury, 2008) and 4.88 (as quoted by Mock et al., Physical Review B 96, 245205, 2017), so hole barriers are probably too low. So these values are this method's, and aren't known to be a real contact's.", "properties": {}}, "notes": ["on this polar face the barrier is rough, as the potential's slope in the semiconductor's middle is followed in a straight line to the face", "every interface is clean and at 0 K; the search lets the outer 3 to 4 Å of each crystal mix, which for a reactive metal can take up most or all of the contact, as that may be only 11 Å thick", "the search is short and can miss the lowest arrangement, and the barriers have no image lowering or band bending", "the k-mesh is shifted to leave out the zone's centre, so states at a band's very edge aren't sampled; a negative barrier means that the Fermi level lies in the band, and its size is rough", "VASP supplied the band edges' small steps from the k-mesh to the true extrema, and the spin–orbit shift", "in choosing the cells, any more or less O than a stoichiometric face has was priced at whichever end of the semiconductor's range of chemical potentials favours it least", "the search could add or remove outer atoms, so the element that meets the contact needn't be the one that usually ends this face"], "caution": "Some of these results are doubtful; see the notes after them.", "electron_barrier_eV": 0.11, "hole_barrier_eV": 2.39, "hse06_band_gap_eV": 2.5, "interface_energy_J_per_m2": 1.11, "interface_energy_with_no_reservoir_J_per_m2": 1.2, "values_are": "means over the cells", "cells_without_a_result": 0, "barrier_standard_error_eV": 0.14, "barrier_standard_error_is": "from these cells' scatter", "chemical_potentials_against_the_elements_eV": {"Zn": -0.11, "O": -3.16, "Cu": -0.11}, "cells": [{"contact_face": "(110)", "contact_strains_percent": [-1.9, -3.9], "area_angstrom2": 45.4, "formula": "Cu25O45Zn73", "electron_barrier_eV": 0.42, "hole_barrier_eV": 2.08, "interface_energy_J_per_m2": 0.93, "rough_electron_barrier_at_the_opposite_face_eV": -0.48, "k_mesh": [6, 4, 1], "largest_force_eV_per_angstrom": 0.067, "relaxation_settled": true, "thickest_mixed_layer_angstrom": 0.0, "contact_atoms": 53, "contact_atoms_over_3.6_angstrom_from_the_semiconductors": 40, "structure_from_the_learned_potential": {"lattice_angstrom": [[0.0, 5.61, 0.0], [-8.097, -2.805, 0.0], [-3.609, -0.026, 38.451]], "species": ["Zn", "Zn", "Zn", "Zn", "Cu", "Cu", "Cu", "Cu", "Cu", "Zn", "Zn", "Zn", "Zn", "O", "O", "O", "O", "O", "Zn", "Zn", "Zn", "Zn", "Zn", "O", "O", "O", "O", "O", "Zn", "Zn", "Zn", "Zn", "Zn", "O", "O", "O", "O", "O", "Zn", "Zn", "Zn", "Zn", "Zn", "O", "O", "O", "O", "O", "Zn", "Zn", "Zn", "Zn", "Zn", "O", "O", "O", "O", "O", "Zn", "Zn", "Zn", "Zn", "Zn", "O", "O", "O", "O", "O", "Zn", "Zn", "Zn", "Zn", "Zn", "O", "O", "O", "O", "O", "Zn", "Zn", "Zn", "Zn", "Zn", "O", "O", "O", "O", "O", "Zn", "Zn", "Zn", "Zn", "Zn", "O", "O", "Zn", "O", "O", "O", "Zn", "Zn", "Zn", "Zn", "Zn", "Zn", "Zn", "Zn", "Cu", "Cu", "Cu", "Cu", "Cu", "Cu", "Cu", "Cu", "Zn", "Zn", "Zn", "Zn", "Cu", "Zn", "Cu", "Zn", "Cu", "Zn", "Cu", "Zn", "Cu", "Zn", "Cu", "Zn", "Cu", "Zn", "Cu", "Zn", "Cu", "Zn", "Cu", "Zn", "Cu", "Zn", "Cu", "Zn"], "cartesian_positions_angstrom": [[-1.618, 3.28, -14.575], [-5.582, 0.362, -14.495], [-5.749, 3.168, -14.495], [-1.618, 0.309, -14.477], [-3.691, -1.118, -14.725], [-7.641, 1.685, -14.727], [-3.598, 1.791, -14.661], [-7.737, -1.015, -14.657], [-1.611, 2.006, -12.606], [-3.483, 0.202, -12.696], [-7.852, -2.612, -12.696], [-7.226, 0.224, -12.632], [-4.103, 3.032, -12.634], [-1.619, 2.754, -10.778], [-6.547, 0.038, -10.817], [-4.784, 2.842, -10.818], [-3.276, -0.006, -10.776], [-8.056, 2.797, -10.775], [-1.619, 4.644, -10.196], [-6.402, 1.897, -10.139], [-4.93, -0.908, -10.14], [-0.013, 1.853, -10.053], [-3.225, 1.852, -10.053], [-1.618, 4.67, -8.218], [-4.871, -0.927, -8.188], [-6.462, 1.878, -8.187], [-8.093, -0.936, -8.124], [-3.241, 1.869, -8.123], [-3.233, -0.021, -7.517], [-0.005, 5.588, -7.516], [-6.471, 0.016, -7.495], [-1.619, 2.821, -7.494], [-4.864, 2.822, -7.494], [-6.476, 0.005, -5.542], [-3.238, -0.003, -5.558], [-4.86, 2.81, -5.542], [-0.002, -0.003, -5.557], [-1.62, 2.809, -5.54], [0.0, 1.866, -4.897], [-4.856, -0.931, -4.891], [-6.481, 1.874, -4.891], [-1.62, 4.677, -4.89], [-3.24, 1.866, -4.897], [0.0, 1.87, -2.929], [-4.858, -0.935, -2.929], [-6.478, 1.87, -2.929], [-1.619, 4.675, -2.929], [-3.239, 1.87, -2.929], [-6.478, 0.0, -2.296], [-3.239, 0.0, -2.296], [-4.858, 2.805, -2.296], [0.0, 0.0, -2.296], [-1.619, 2.805, -2.296], [-6.478, 0.0, -0.316], [-3.239, 0.0, -0.316], [-4.858, 2.805, -0.316], [0.0, 0.0, -0.316], [-1.619, 2.805, -0.316], [0.0, 1.87, 0.316], [-4.858, -0.935, 0.316], [-6.478, 1.87, 0.316], [-1.619, 4.675, 0.316], [-3.239, 1.87, 0.316], [0.0, 1.87, 2.296], [-4.858, -0.935, 2.296], [-6.478, 1.87, 2.296], [-1.619, 4.675, 2.296], [-3.239, 1.87, 2.296], [-6.478, 0.0, 2.929], [-3.239, 0.0, 2.929], [-4.858, 2.805, 2.929], [0.0, 0.0, 2.929], [-1.619, 2.805, 2.929], [-6.479, 0.0, 4.909], [-3.239, -0.001, 4.909], [-4.858, 2.804, 4.914], [-0.0, 0.0, 4.909], [-1.62, 2.804, 4.914], [0.001, 1.867, 5.527], [-4.86, -0.933, 5.522], [-6.481, 1.867, 5.527], [-1.62, 4.676, 5.523], [-3.239, 1.866, 5.529], [-8.093, -0.943, 7.515], [-6.482, 1.862, 7.515], [-4.858, -0.927, 7.51], [-1.62, 4.681, 7.511], [-3.239, 1.864, 7.52], [-1.613, 2.81, 8.1], [-4.866, 2.811, 8.096], [-3.24, -0.009, 8.13], [-6.48, -0.007, 8.134], [-8.097, -2.811, 8.133], [-1.623, 2.816, 10.089], [-4.862, 2.82, 10.085], [-3.247, 1.881, 10.696], [-6.497, -0.019, 10.128], [-8.084, 2.786, 10.127], [-3.24, -0.008, 10.135], [-6.436, 1.851, 10.79], [-0.048, 1.85, 10.8], [-1.602, 4.662, 10.856], [-4.88, -0.944, 10.858], [-3.206, 0.289, 12.855], [-3.206, 3.193, 12.977], [-7.268, 0.344, 12.94], [-7.243, -2.454, 12.946], [-1.179, 1.719, 13.256], [-5.234, 1.718, 13.244], [-5.218, -1.044, 13.38], [-1.194, 4.563, 13.376], [-3.204, 1.709, 14.991], [-3.204, -1.043, 15.111], [-7.278, 1.74, 15.063], [-7.226, -1.063, 15.071], [-5.217, 3.114, 15.465], [-1.192, 3.116, 15.469], [-5.237, 0.366, 15.486], [-1.172, 0.364, 15.489], [-1.17, 1.744, 17.674], [-7.253, 3.143, 17.238], [-5.238, 1.747, 17.665], [-3.205, 0.36, 17.236], [-1.192, 4.541, 17.653], [-7.255, 0.339, 17.238], [-5.221, -1.07, 17.647], [-3.204, 3.123, 17.223], [-3.198, 1.742, 19.371], [-1.181, 0.335, 19.767], [-7.261, 1.74, 19.371], [-5.227, 0.349, 19.752], [-3.209, 4.548, 19.362], [-1.182, 3.146, 19.77], [-7.247, -1.06, 19.377], [-5.229, 3.139, 19.766], [-5.228, 1.723, 21.9], [-3.197, 0.346, 21.585], [-1.187, 4.543, 21.886], [-7.264, 0.348, 21.588], [-5.231, -1.028, 21.846], [-3.212, 3.131, 21.553], [-1.175, 1.737, 21.884], [-7.248, 3.129, 21.556]]}, "structure_relaxed_in_r2scan": {"lattice_angstrom": [[0.0, 5.61, 0.0], [-8.097, -2.805, 0.0], [-3.599, -0.009, 38.456]], "species": ["Zn", "Zn", "Zn", "Zn", "Cu", "Cu", "Cu", "Cu", "Cu", "Zn", "Zn", "Zn", "Zn", "O", "O", "O", "O", "O", "Zn", "Zn", "Zn", "Zn", "Zn", "O", "O", "O", "O", "O", "Zn", "Zn", "Zn", "Zn", "Zn", "O", "O", "O", "O", "O", "Zn", "Zn", "Zn", "Zn", "Zn", "O", "O", "O", "O", "O", "Zn", "Zn", "Zn", "Zn", "Zn", "O", "O", "O", "O", "O", "Zn", "Zn", "Zn", "Zn", "Zn", "O", "O", "O", "O", "O", "Zn", "Zn", "Zn", "Zn", "Zn", "O", "O", "O", "O", "O", "Zn", "Zn", "Zn", "Zn", "Zn", "O", "O", "O", "O", "O", "Zn", "Zn", "Zn", "Zn", "Zn", "O", "O", "Zn", "O", "O", "O", "Zn", "Zn", "Zn", "Zn", "Zn", "Zn", "Zn", "Zn", "Cu", "Cu", "Cu", "Cu", "Cu", "Cu", "Cu", "Cu", "Zn", "Zn", "Zn", "Zn", "Cu", "Zn", "Cu", "Zn", "Cu", "Zn", "Cu", "Zn", "Cu", "Zn", "Cu", "Zn", "Cu", "Zn", "Cu", "Zn", "Cu", "Zn", "Cu", "Zn", "Cu", "Zn", "Cu", "Zn"], "cartesian_positions_angstrom": [[-1.616, 3.28, -14.63], [-5.569, 0.363, -14.496], [-5.764, 3.152, -14.5], [-1.618, 0.291, -14.513], [-3.706, -1.14, -14.698], [-7.636, 1.664, -14.698], [-3.583, 1.792, -14.658], [-7.74, -1.014, -14.667], [-1.623, 2.04, -12.626], [-3.459, 0.214, -12.697], [-7.878, -2.587, -12.7], [-7.227, 0.217, -12.635], [-4.11, 3.033, -12.63], [-1.619, 2.752, -10.772], [-6.551, 0.038, -10.812], [-4.786, 2.842, -10.81], [-3.277, -0.005, -10.771], [-8.059, 2.8, -10.776], [-1.619, 4.642, -10.209], [-6.409, 1.898, -10.146], [-4.929, -0.906, -10.146], [-0.015, 1.855, -10.053], [-3.223, 1.856, -10.053], [-1.618, 4.67, -8.22], [-4.872, -0.928, -8.184], [-6.462, 1.877, -8.184], [-8.093, -0.938, -8.118], [-3.241, 1.868, -8.117], [-3.232, -0.023, -7.524], [-0.005, 5.587, -7.523], [-6.471, 0.016, -7.5], [-1.618, 2.823, -7.5], [-4.864, 2.821, -7.5], [-6.477, 0.004, -5.538], [-3.238, -0.005, -5.554], [-4.862, 2.809, -5.538], [-0.003, -0.005, -5.554], [-1.621, 2.808, -5.536], [-0.001, 1.866, -4.905], [-4.857, -0.931, -4.898], [-6.481, 1.874, -4.898], [-1.621, 4.677, -4.897], [-3.241, 1.866, -4.905], [0.0, 1.87, -2.929], [-4.858, -0.935, -2.929], [-6.478, 1.87, -2.929], [-1.619, 4.675, -2.929], [-3.239, 1.87, -2.929], [-6.478, 0.0, -2.296], [-3.239, 0.0, -2.296], [-4.858, 2.805, -2.296], [0.0, 0.0, -2.296], [-1.619, 2.805, -2.296], [-6.478, 0.0, -0.316], [-3.239, 0.0, -0.316], [-4.858, 2.805, -0.316], [0.0, 0.0, -0.316], [-1.619, 2.805, -0.316], [0.0, 1.87, 0.316], [-4.858, -0.935, 0.316], [-6.478, 1.87, 0.316], [-1.619, 4.675, 0.316], [-3.239, 1.87, 0.316], [0.0, 1.87, 2.296], [-4.858, -0.935, 2.296], [-6.478, 1.87, 2.296], [-1.619, 4.675, 2.296], [-3.239, 1.87, 2.296], [-6.478, 0.0, 2.929], [-3.239, 0.0, 2.929], [-4.858, 2.805, 2.929], [0.0, 0.0, 2.929], [-1.619, 2.805, 2.929], [-6.481, -0.003, 4.9], [-3.24, -0.004, 4.901], [-4.86, 2.801, 4.904], [-0.0, -0.003, 4.9], [-1.62, 2.801, 4.904], [0.0, 1.865, 5.538], [-4.861, -0.936, 5.531], [-6.481, 1.864, 5.537], [-1.619, 4.673, 5.533], [-3.24, 1.865, 5.536], [-8.097, -0.951, 7.509], [-6.486, 1.854, 7.508], [-4.863, -0.936, 7.502], [-1.621, 4.671, 7.503], [-3.242, 1.858, 7.509], [-1.618, 2.801, 8.126], [-4.867, 2.802, 8.119], [-3.242, -0.016, 8.144], [-6.483, -0.014, 8.156], [-8.099, -2.818, 8.156], [-1.628, 2.793, 10.095], [-4.865, 2.797, 10.086], [-3.251, 1.853, 10.734], [-6.494, -0.038, 10.129], [-8.093, 2.767, 10.128], [-3.243, -0.03, 10.121], [-6.442, 1.836, 10.819], [-0.046, 1.833, 10.826], [-1.611, 4.646, 10.87], [-4.874, -0.964, 10.868], [-3.203, 0.294, 12.916], [-3.206, 3.217, 12.977], [-7.266, 0.354, 12.979], [-7.243, -2.443, 12.986], [-1.182, 1.74, 13.247], [-5.227, 1.736, 13.224], [-5.227, -1.036, 13.383], [-1.185, 4.57, 13.383], [-3.205, 1.732, 14.991], [-3.207, -1.044, 15.136], [-7.287, 1.746, 15.085], [-7.219, -1.051, 15.098], [-5.224, 3.113, 15.449], [-1.192, 3.116, 15.451], [-5.232, 0.385, 15.456], [-1.174, 0.38, 15.47], [-1.166, 1.748, 17.662], [-7.255, 3.147, 17.262], [-5.241, 1.75, 17.648], [-3.204, 0.373, 17.249], [-1.2, 4.549, 17.624], [-7.256, 0.349, 17.261], [-5.217, -1.064, 17.611], [-3.204, 3.124, 17.248], [-3.197, 1.744, 19.406], [-1.177, 0.341, 19.744], [-7.27, 1.74, 19.398], [-5.228, 0.354, 19.718], [-3.21, 4.562, 19.369], [-1.185, 3.15, 19.746], [-7.241, -1.045, 19.398], [-5.231, 3.143, 19.726], [-5.216, 1.725, 21.871], [-3.193, 0.339, 21.602], [-1.174, 4.55, 21.866], [-7.263, 0.349, 21.611], [-5.235, -1.02, 21.795], [-3.21, 3.151, 21.562], [-1.186, 1.744, 21.879], [-7.243, 3.14, 21.571]]}}, {"contact_face": "(210)", "contact_strains_percent": [-0.8, -3.9], "area_angstrom2": 36.3, "formula": "Cu16O36Zn56", "electron_barrier_eV": 0.26, "hole_barrier_eV": 2.24, "interface_energy_J_per_m2": 1.13, "rough_electron_barrier_at_the_opposite_face_eV": -0.3, "k_mesh": [6, 4, 1], "largest_force_eV_per_angstrom": 0.068, "relaxation_settled": true, "thickest_mixed_layer_angstrom": 0.0, "contact_atoms": 36, "contact_atoms_over_3.6_angstrom_from_the_semiconductors": 26, "structure_from_the_learned_potential": {"lattice_angstrom": [[0.0, 5.61, 0.0], [-6.478, 0.0, 0.0], [0.667, 0.341, 36.669]], "species": ["Zn", "Zn", "Cu", "Cu", "Zn", "Zn", "Zn", "Zn", "O", "O", "O", "O", "Zn", "Zn", "Zn", "Zn", "O", "O", "O", "O", "Zn", "Zn", "Zn", "Zn", "O", "O", "O", "O", "Zn", "Zn", "Zn", "Zn", "O", "O", "O", "O", "Zn", "Zn", "Zn", "Zn", "O", "O", "O", "O", "Zn", "Zn", "Zn", "Zn", "O", "O", "O", "O", "Zn", "Zn", "Zn", "Zn", "O", "O", "O", "O", "Zn", "Zn", "Zn", "Zn", "Zn", "Zn", "O", "O", "O", "O", "Zn", "Zn", "Zn", "Zn", "O", "O", "O", "O", "Zn", "Zn", "Zn", "Zn", "Cu", "Cu", "Zn", "Zn", "Cu", "Cu", "Zn", "Zn", "Cu", "Cu", "Zn", "Zn", "Cu", "Cu", "Zn", "Zn", "Cu", "Cu", "Zn", "Zn", "Cu", "Cu", "Zn", "Zn", "Cu", "Cu"], "cartesian_positions_angstrom": [[-3.113, 0.015, -15.037], [-3.144, 2.824, -14.767], [-5.079, 4.319, -14.229], [-5.083, 1.334, -14.233], [-1.252, 2.807, -12.846], [-0.22, 0.019, -12.841], [-3.67, 0.036, -12.646], [-4.728, 2.825, -12.468], [-1.577, 2.798, -10.899], [-0.047, 0.001, -10.849], [-3.269, 0.006, -10.777], [-4.826, 2.813, -10.584], [-1.641, 4.649, -10.17], [-0.013, 1.836, -10.112], [-3.146, 1.872, -10.099], [-4.924, 4.727, -10.076], [-1.626, 4.67, -8.208], [-0.006, 1.865, -8.164], [-3.211, 1.868, -8.156], [-4.871, 4.691, -8.138], [-4.85, 2.799, -7.527], [-3.233, 5.605, -7.504], [-0.026, -0.001, -7.494], [-1.607, 2.818, -7.491], [-3.239, 0.0, -5.547], [-4.856, 2.805, -5.56], [-0.006, 0.001, -5.54], [-1.617, 2.81, -5.539], [-4.86, 4.671, -4.898], [0.006, 1.873, -4.894], [-1.624, 4.678, -4.887], [-3.241, 1.871, -4.895], [-4.858, 4.675, -2.929], [0.0, 1.87, -2.929], [-1.619, 4.675, -2.929], [-3.239, 1.87, -2.929], [-3.239, 0.0, -2.296], [-4.858, 2.805, -2.296], [0.0, 0.0, -2.296], [-1.619, 2.805, -2.296], [-3.239, 0.0, -0.316], [-4.858, 2.805, -0.316], [0.0, 0.0, -0.316], [-1.619, 2.805, -0.316], [-4.858, 4.675, 0.316], [0.0, 1.87, 0.316], [-1.619, 4.675, 0.316], [-3.239, 1.87, 0.316], [-4.858, 4.675, 2.296], [0.0, 1.87, 2.296], [-1.619, 4.675, 2.296], [-3.239, 1.87, 2.296], [-3.239, 0.0, 2.929], [-4.858, 2.805, 2.929], [0.0, 0.0, 2.929], [-1.619, 2.805, 2.929], [-3.238, -0.002, 4.914], [-4.862, 2.805, 4.909], [0.002, 0.003, 4.916], [-1.611, 2.806, 4.92], [-4.861, 4.671, 5.518], [0.008, 1.867, 5.541], [-1.618, 4.678, 5.528], [-3.24, 1.872, 5.508], [0.012, -0.017, 8.129], [-1.618, 2.798, 8.077], [-4.863, 4.662, 7.506], [-3.239, 1.877, 7.496], [-1.619, 4.685, 7.524], [0.024, 1.862, 7.542], [-3.26, 0.013, 8.099], [-4.833, 2.812, 8.152], [-1.717, 4.664, 10.671], [-6.428, 1.856, 10.681], [-3.301, 5.634, 10.076], [-4.814, 2.814, 10.158], [-1.611, 2.787, 10.072], [0.011, 5.571, 10.151], [-3.217, 1.849, 10.898], [-4.823, 4.665, 10.929], [-1.086, 0.399, 12.702], [-1.122, 3.141, 12.672], [-3.01, 4.567, 13.213], [-3.014, 1.765, 13.414], [-5.043, 3.185, 13.381], [-5.029, 0.35, 13.428], [-0.375, 4.564, 14.573], [-0.344, 1.775, 14.551], [-2.319, 3.172, 15.402], [-2.321, 5.962, 15.406], [-4.42, 4.569, 15.547], [-4.435, 1.761, 15.54], [0.182, 0.363, 16.554], [0.186, 3.165, 16.543], [-1.678, 4.557, 17.523], [-1.678, 1.775, 17.545], [-3.781, 0.362, 17.665], [-3.782, 3.164, 17.63], [-5.697, 4.542, 18.531], [-5.694, 1.789, 18.528], [-1.078, 0.358, 19.539], [-1.093, 3.169, 19.619], [-3.224, 4.528, 19.696], [-3.223, 1.802, 19.704], [-5.138, 0.36, 20.483], [-5.14, 3.166, 20.579], [-0.392, 4.599, 21.832], [-0.395, 1.724, 21.823]]}, "structure_relaxed_in_r2scan": {"lattice_angstrom": [[0.0, 5.61, 0.0], [-6.478, 0.0, 0.0], [0.79, 0.355, 36.572]], "species": ["Zn", "Zn", "Cu", "Cu", "Zn", "Zn", "Zn", "Zn", "O", "O", "O", "O", "Zn", "Zn", "Zn", "Zn", "O", "O", "O", "O", "Zn", "Zn", "Zn", "Zn", "O", "O", "O", "O", "Zn", "Zn", "Zn", "Zn", "O", "O", "O", "O", "Zn", "Zn", "Zn", "Zn", "O", "O", "O", "O", "Zn", "Zn", "Zn", "Zn", "O", "O", "O", "O", "Zn", "Zn", "Zn", "Zn", "O", "O", "O", "O", "Zn", "Zn", "Zn", "Zn", "Zn", "Zn", "O", "O", "O", "O", "Zn", "Zn", "Zn", "Zn", "O", "O", "O", "O", "Zn", "Zn", "Zn", "Zn", "Cu", "Cu", "Zn", "Zn", "Cu", "Cu", "Zn", "Zn", "Cu", "Cu", "Zn", "Zn", "Cu", "Cu", "Zn", "Zn", "Cu", "Cu", "Zn", "Zn", "Cu", "Cu", "Zn", "Zn", "Cu", "Cu"], "cartesian_positions_angstrom": [[-3.132, -0.007, -15.012], [-3.139, 2.818, -14.735], [-5.107, 4.317, -14.202], [-5.108, 1.312, -14.218], [-1.151, 2.833, -12.871], [-0.327, 0.006, -12.852], [-3.714, 0.044, -12.624], [-4.671, 2.801, -12.469], [-1.563, 2.801, -10.873], [-0.048, 0.007, -10.823], [-3.27, 0.007, -10.75], [-4.801, 2.817, -10.565], [-1.635, 4.646, -10.175], [0.004, 1.846, -10.126], [-3.122, 1.874, -10.098], [-4.93, 4.727, -10.082], [-1.627, 4.669, -8.193], [-0.0, 1.867, -8.156], [-3.203, 1.867, -8.139], [-4.871, 4.693, -8.126], [-4.844, 2.8, -7.538], [-3.233, 5.605, -7.508], [-0.026, 0.003, -7.502], [-1.598, 2.819, -7.494], [-3.238, -0.002, -5.54], [-4.853, 2.803, -5.558], [-0.005, 0.0, -5.537], [-1.614, 2.808, -5.532], [-4.86, 4.67, -4.904], [0.01, 1.872, -4.899], [-1.622, 4.677, -4.892], [-3.238, 1.871, -4.902], [-4.858, 4.675, -2.929], [0.0, 1.87, -2.929], [-1.619, 4.675, -2.929], [-3.239, 1.87, -2.929], [-3.239, 0.0, -2.296], [-4.858, 2.805, -2.296], [0.0, 0.0, -2.296], [-1.619, 2.805, -2.296], [-3.239, 0.0, -0.316], [-4.858, 2.805, -0.316], [0.0, 0.0, -0.316], [-1.619, 2.805, -0.316], [-4.858, 4.675, 0.316], [0.0, 1.87, 0.316], [-1.619, 4.675, 0.316], [-3.239, 1.87, 0.316], [-4.858, 4.675, 2.296], [0.0, 1.87, 2.296], [-1.619, 4.675, 2.296], [-3.239, 1.87, 2.296], [-3.239, 0.0, 2.929], [-4.858, 2.805, 2.929], [0.0, 0.0, 2.929], [-1.619, 2.805, 2.929], [-3.24, -0.01, 4.904], [-4.861, 2.797, 4.898], [0.001, -0.005, 4.906], [-1.615, 2.799, 4.911], [-4.86, 4.663, 5.536], [0.007, 1.862, 5.548], [-1.618, 4.673, 5.541], [-3.244, 1.864, 5.526], [0.017, -0.021, 8.155], [-1.625, 2.783, 8.096], [-4.861, 4.644, 7.509], [-3.255, 1.861, 7.498], [-1.62, 4.676, 7.522], [0.019, 1.854, 7.528], [-3.26, -0.003, 8.135], [-4.846, 2.796, 8.196], [-1.674, 4.644, 10.702], [-6.468, 1.838, 10.778], [-3.287, 5.606, 10.102], [-4.842, 2.782, 10.186], [-1.639, 2.764, 10.064], [0.04, 5.56, 10.141], [-3.228, 1.833, 10.913], [-4.827, 4.644, 10.936], [-1.214, 0.432, 12.759], [-1.212, 3.151, 12.734], [-3.127, 4.573, 13.214], [-3.144, 1.803, 13.462], [-5.161, 3.217, 13.446], [-5.133, 0.35, 13.485], [-0.46, 4.593, 14.624], [-0.391, 1.781, 14.581], [-2.331, 3.157, 15.417], [-2.344, 6.017, 15.42], [-4.401, 4.584, 15.607], [-4.468, 1.774, 15.583], [0.182, 0.385, 16.558], [0.183, 3.171, 16.532], [-1.678, 4.57, 17.456], [-1.659, 1.794, 17.528], [-3.775, 0.38, 17.696], [-3.773, 3.168, 17.631], [-5.669, 4.545, 18.482], [-5.651, 1.81, 18.494], [-1.008, 0.364, 19.475], [-1.024, 3.185, 19.578], [-3.146, 4.519, 19.665], [-3.144, 1.827, 19.704], [-5.052, 0.361, 20.397], [-5.064, 3.18, 20.512], [-0.277, 4.618, 21.721], [-0.298, 1.726, 21.722]]}}, {"contact_face": "(100)", "contact_strains_percent": [0.7, -5.9], "area_angstrom2": 72.7, "formula": "Cu36O72Zn115", "electron_barrier_eV": -0.02, "hole_barrier_eV": 2.52, "interface_energy_J_per_m2": 1.07, "rough_electron_barrier_at_the_opposite_face_eV": -0.22, "k_mesh": [4, 2, 1], "largest_force_eV_per_angstrom": 0.083, "relaxation_settled": true, "thickest_mixed_layer_angstrom": 0.0, "contact_atoms": 79, "contact_atoms_over_3.6_angstrom_from_the_semiconductors": 58, "structure_from_the_learned_potential": {"lattice_angstrom": [[-6.478, 0.0, 0.0], [3.239, -11.219, 0.0], [-0.648, 0.395, 37.752]], "species": ["Zn", "Zn", "Zn", "Zn", "Zn", "Zn", "Zn", "Zn", "Zn", "Cu", "Cu", "Cu", "Cu", "Cu", "Cu", "Cu", "Cu", "Cu", "Zn", "Zn", "Zn", "Zn", "Zn", "Zn", "Zn", "Zn", "Zn", "O", "O", "O", "O", "O", "O", "O", "O", "Zn", "Zn", "Zn", "Zn", "Zn", "Zn", "Zn", "Zn", "O", "O", "O", "O", "O", "O", "O", "O", "Zn", "Zn", "Zn", "Zn", "Zn", "Zn", "Zn", "Zn", "O", "O", "O", "O", "O", "O", "O", "O", "Zn", "Zn", "Zn", "Zn", "Zn", "Zn", "Zn", "Zn", "O", "O", "O", "O", "O", "O", "O", "O", "Zn", "Zn", "Zn", "Zn", "Zn", "Zn", "Zn", "Zn", "O", "O", "O", "O", "O", "O", "O", "O", "Zn", "Zn", "Zn", "Zn", "Zn", "Zn", "Zn", "Zn", "O", "O", "O", "O", "O", "O", "O", "O", "Zn", "Zn", "Zn", "Zn", "Zn", "Zn", "Zn", "Zn", "O", "O", "O", "O", "O", "O", "O", "O", "Zn", "Zn", "Zn", "Zn", "Zn", "Zn", "Zn", "Zn", "Zn", "Zn", "Zn", "Zn", "O", "O", "O", "O", "O", "O", "O", "O", "Zn", "Zn", "Zn", "Zn", "Zn", "Zn", "Zn", "Zn", "O", "O", "O", "O", "O", "O", "O", "O", "Zn", "Zn", "Zn", "Zn", "Zn", "Zn", "Zn", "Zn", "Zn", "Zn", "Cu", "Cu", "Zn", "Cu", "Cu", "Cu", "Cu", "Cu", "Cu", "Cu", "Zn", "Zn", "Zn", "Zn", "Zn", "Zn", "Zn", "Zn", "Zn", "Cu", "Cu", "Cu", "Cu", "Cu", "Cu", "Cu", "Cu", "Cu", "Zn", "Zn", "Zn", "Zn", "Zn", "Zn", "Zn", "Zn", "Zn", "Cu", "Cu", "Cu", "Cu", "Cu", "Cu", "Cu", "Cu", "Cu"], "cartesian_positions_angstrom": [[-0.17, -5.515, -15.936], [-1.585, -3.043, -15.899], [1.272, -7.842, -15.88], [-3.021, -0.39, -15.852], [-5.492, -1.763, -15.796], [2.696, -10.308, -15.797], [-2.699, -6.648, -15.863], [-1.285, -9.026, -15.839], [-4.095, -4.264, -15.843], [0.304, -3.676, -14.306], [-2.056, -4.82, -14.231], [-3.444, -2.267, -14.319], [1.741, -6.118, -14.205], [-1.036, -1.116, -14.327], [0.69, -9.713, -14.272], [-0.734, -7.221, -14.18], [-3.255, -8.48, -14.171], [-1.753, -10.988, -14.285], [-4.127, -4.128, -12.919], [-2.812, -6.514, -12.65], [-5.455, -1.823, -12.841], [-1.594, -2.891, -12.716], [-1.332, -9.056, -12.685], [-0.109, -5.439, -12.635], [2.804, -10.587, -12.735], [-3.061, -0.342, -12.748], [1.296, -8.035, -12.644], [-3.188, -5.676, -10.813], [-4.884, -2.766, -10.931], [-1.579, -8.476, -10.775], [3.194, -11.155, -10.825], [-1.608, -2.809, -10.76], [0.017, -5.586, -10.697], [-3.219, -0.034, -10.793], [1.596, -8.372, -10.726], [-3.255, -3.75, -10.194], [-1.561, -6.6, -10.082], [-4.884, -0.898, -10.163], [0.036, -3.696, -10.111], [1.651, -6.504, -10.069], [-3.244, -9.303, -10.095], [-1.596, -0.942, -10.11], [0.039, -9.403, -10.079], [-3.251, -3.741, -8.226], [-1.607, -6.554, -8.138], [-4.867, -0.931, -8.205], [0.006, -3.73, -8.159], [1.629, -6.536, -8.123], [-3.237, -9.344, -8.145], [-1.618, -0.94, -8.159], [0.008, -9.363, -8.133], [-1.633, -2.816, -7.525], [-4.849, -2.796, -7.52], [-3.223, -5.594, -7.506], [0.005, -5.596, -7.494], [-3.246, -0.02, -7.505], [3.238, -11.221, -7.507], [-1.613, -8.425, -7.485], [1.621, -8.411, -7.486], [-1.618, -8.415, -5.531], [-3.234, -5.602, -5.548], [-4.855, -2.802, -5.561], [1.62, -8.413, -5.53], [0.002, -5.603, -5.537], [-1.624, -2.807, -5.562], [-0.003, -11.226, -5.547], [-0.0, -0.003, -5.548], [-3.239, -9.354, -4.894], [1.623, -6.54, -4.896], [-0.001, -3.732, -4.9], [0.002, -9.356, -4.894], [-1.618, -6.543, -4.895], [-3.24, -3.736, -4.895], [-4.861, -0.938, -4.895], [-1.62, -0.941, -4.899], [-3.239, -9.35, -2.929], [1.619, -6.545, -2.929], [0.0, -3.74, -2.929], [0.0, -9.35, -2.929], [-1.619, -6.545, -2.929], [-3.239, -3.74, -2.929], [-4.858, -0.935, -2.929], [-1.619, -0.935, -2.929], [-1.619, -8.415, -2.296], [-3.239, -5.61, -2.296], [-4.858, -2.805, -2.296], [1.619, -8.415, -2.296], [0.0, -5.61, -2.296], [-1.619, -2.805, -2.296], [0.0, -11.219, -2.296], [0.0, 0.0, -2.296], [-1.619, -8.415, -0.316], [-3.239, -5.61, -0.316], [-4.858, -2.805, -0.316], [1.619, -8.415, -0.316], [0.0, -5.61, -0.316], [-1.619, -2.805, -0.316], [0.0, -11.219, -0.316], [0.0, 0.0, -0.316], [-3.239, -9.35, 0.316], [1.619, -6.545, 0.316], [0.0, -3.74, 0.316], [0.0, -9.35, 0.316], [-1.619, -6.545, 0.316], [-3.239, -3.74, 0.316], [-4.858, -0.935, 0.316], [-1.619, -0.935, 0.316], [-3.239, -9.35, 2.296], [1.619, -6.545, 2.296], [0.0, -3.74, 2.296], [0.0, -9.35, 2.296], [-1.619, -6.545, 2.296], [-3.239, -3.74, 2.296], [-4.858, -0.935, 2.296], [-1.619, -0.935, 2.296], [-1.619, -8.415, 2.929], [-3.239, -5.61, 2.929], [-4.858, -2.805, 2.929], [1.619, -8.415, 2.929], [0.0, -5.61, 2.929], [-1.619, -2.805, 2.929], [0.0, -11.219, 2.929], [0.0, 0.0, 2.929], [-1.621, -8.412, 4.918], [-3.237, -5.613, 4.916], [-4.863, -2.794, 4.916], [1.62, -8.415, 4.917], [-0.003, -5.61, 4.912], [-1.623, -2.792, 4.906], [-0.004, -11.216, 4.91], [-0.007, 0.006, 4.92], [-3.239, -9.344, 5.538], [1.616, -6.546, 5.522], [-0.011, -3.739, 5.506], [-0.0, -9.352, 5.525], [-1.618, -6.547, 5.532], [-3.239, -3.739, 5.503], [-4.86, -0.921, 5.53], [-1.63, -0.929, 5.529], [-1.601, -8.414, 8.119], [0.004, -5.586, 8.124], [-1.632, -2.794, 8.134], [3.213, -11.222, 8.102], [-3.233, -3.736, 7.489], [-0.0, -9.356, 7.516], [-4.855, -0.907, 7.528], [1.609, -6.537, 7.516], [-1.61, -6.542, 7.532], [-0.024, -3.729, 7.494], [-3.234, -9.336, 7.538], [-1.645, -0.928, 7.52], [-3.246, -5.601, 8.082], [-4.864, -2.808, 8.04], [1.602, -8.406, 8.118], [0.004, -11.201, 8.175], [-1.633, -6.52, 10.74], [0.017, -3.683, 10.803], [-3.237, -9.358, 10.663], [-1.649, -0.914, 10.921], [-3.242, -5.597, 10.083], [-4.871, -2.813, 10.019], [1.607, -8.422, 10.103], [-0.015, -11.173, 10.197], [0.016, -5.575, 10.136], [-0.05, -0.007, 10.108], [-1.647, -2.786, 10.122], [-1.577, -8.419, 10.136], [1.654, -6.527, 10.8], [-4.886, -0.941, 10.669], [0.048, -9.33, 10.981], [-3.285, -3.749, 10.771], [-1.872, -8.376, 12.716], [-0.908, -5.102, 12.873], [0.277, -1.64, 12.8], [0.544, -7.317, 12.97], [-2.178, -2.727, 12.879], [2.252, -9.092, 13.096], [-3.515, -6.522, 13.062], [-4.608, -3.57, 12.997], [-0.608, -12.104, 13.048], [-2.809, -4.542, 14.444], [1.662, -11.593, 13.676], [-1.322, -6.822, 14.51], [-0.035, -9.617, 13.772], [1.133, -5.48, 14.464], [-2.421, -10.603, 13.746], [-0.328, -3.32, 14.419], [0.72, -7.689, 15.69], [-3.397, -6.527, 15.744], [-2.308, -2.342, 15.615], [-1.867, -8.971, 15.596], [-4.722, -3.431, 15.653], [2.046, -10.009, 15.547], [-0.873, -5.021, 16.027], [-0.448, -11.314, 15.543], [3.471, -12.348, 15.499], [-0.277, -2.919, 17.179], [-4.224, -1.729, 17.326], [1.527, -11.805, 17.256], [1.226, -5.627, 17.191], [-2.917, -4.238, 17.211], [-3.827, -8.374, 17.303], [-1.339, -7.134, 17.209], [-2.438, -10.711, 17.264], [0.121, -9.532, 17.267], [-2.212, -2.46, 18.844], [3.506, -12.465, 18.93], [-0.432, -11.235, 18.98], [-0.824, -4.985, 18.658], [-4.824, -3.704, 18.748], [0.646, -7.564, 18.721], [-3.305, -6.29, 18.64], [2.066, -10.089, 18.95], [-1.879, -8.889, 18.851], [-0.243, -3.219, 20.373], [-4.197, -1.96, 20.412], [1.58, -11.901, 20.542], [1.183, -5.648, 20.212], [-2.807, -4.453, 20.232], [-3.878, -8.078, 20.288], [-1.362, -6.887, 20.196], [-2.454, -10.622, 20.536], [0.069, -9.307, 20.424]]}, "structure_relaxed_in_r2scan": {"lattice_angstrom": [[-6.478, 0.0, 0.0], [3.239, -11.219, 0.0], [-0.655, 0.405, 37.798]], "species": ["Zn", "Zn", "Zn", "Zn", "Zn", "Zn", "Zn", "Zn", "Zn", "Cu", "Cu", "Cu", "Cu", "Cu", "Cu", "Cu", "Cu", "Cu", "Zn", "Zn", "Zn", "Zn", "Zn", "Zn", "Zn", "Zn", "Zn", "O", "O", "O", "O", "O", "O", "O", "O", "Zn", "Zn", "Zn", "Zn", "Zn", "Zn", "Zn", "Zn", "O", "O", "O", "O", "O", "O", "O", "O", "Zn", "Zn", "Zn", "Zn", "Zn", "Zn", "Zn", "Zn", "O", "O", "O", "O", "O", "O", "O", "O", "Zn", "Zn", "Zn", "Zn", "Zn", "Zn", "Zn", "Zn", "O", "O", "O", "O", "O", "O", "O", "O", "Zn", "Zn", "Zn", "Zn", "Zn", "Zn", "Zn", "Zn", "O", "O", "O", "O", "O", "O", "O", "O", "Zn", "Zn", "Zn", "Zn", "Zn", "Zn", "Zn", "Zn", "O", "O", "O", "O", "O", "O", "O", "O", "Zn", "Zn", "Zn", "Zn", "Zn", "Zn", "Zn", "Zn", "O", "O", "O", "O", "O", "O", "O", "O", "Zn", "Zn", "Zn", "Zn", "Zn", "Zn", "Zn", "Zn", "Zn", "Zn", "Zn", "Zn", "O", "O", "O", "O", "O", "O", "O", "O", "Zn", "Zn", "Zn", "Zn", "Zn", "Zn", "Zn", "Zn", "O", "O", "O", "O", "O", "O", "O", "O", "Zn", "Zn", "Zn", "Zn", "Zn", "Zn", "Zn", "Zn", "Zn", "Zn", "Cu", "Cu", "Zn", "Cu", "Cu", "Cu", "Cu", "Cu", "Cu", "Cu", "Zn", "Zn", "Zn", "Zn", "Zn", "Zn", "Zn", "Zn", "Zn", "Cu", "Cu", "Cu", "Cu", "Cu", "Cu", "Cu", "Cu", "Cu", "Zn", "Zn", "Zn", "Zn", "Zn", "Zn", "Zn", "Zn", "Zn", "Cu", "Cu", "Cu", "Cu", "Cu", "Cu", "Cu", "Cu", "Cu"], "cartesian_positions_angstrom": [[-0.166, -5.517, -15.953], [-1.577, -3.036, -15.936], [1.262, -7.878, -15.902], [-3.018, -0.389, -15.873], [-5.487, -1.772, -15.796], [2.698, -10.304, -15.794], [-2.704, -6.682, -15.855], [-1.284, -9.031, -15.842], [-4.098, -4.26, -15.834], [0.275, -3.684, -14.322], [-2.038, -4.82, -14.272], [-3.419, -2.242, -14.325], [1.725, -6.158, -14.241], [-1.036, -1.128, -14.326], [0.69, -9.714, -14.258], [-0.728, -7.224, -14.196], [-3.249, -8.492, -14.156], [-1.739, -10.988, -14.282], [-4.126, -4.142, -13.017], [-2.837, -6.47, -12.666], [-5.442, -1.867, -12.851], [-1.605, -2.911, -12.716], [-1.337, -9.02, -12.669], [-0.101, -5.45, -12.645], [2.84, -10.629, -12.719], [-3.067, -0.334, -12.728], [1.324, -8.046, -12.63], [-3.173, -5.692, -10.772], [-4.903, -2.734, -10.867], [-1.568, -8.493, -10.73], [3.174, -11.13, -10.773], [-1.624, -2.816, -10.744], [0.017, -5.574, -10.69], [-3.222, -0.045, -10.761], [1.582, -8.357, -10.688], [-3.279, -3.749, -10.219], [-1.548, -6.604, -10.084], [-4.901, -0.877, -10.154], [0.026, -3.687, -10.111], [1.65, -6.487, -10.068], [-3.252, -9.279, -10.087], [-1.6, -0.953, -10.106], [0.048, -9.414, -10.067], [-3.257, -3.742, -8.225], [-1.602, -6.557, -8.124], [-4.873, -0.922, -8.179], [-0.0, -3.729, -8.142], [1.628, -6.53, -8.108], [-3.241, -9.336, -8.122], [-1.62, -0.942, -8.139], [0.012, -9.367, -8.107], [-1.642, -2.821, -7.532], [-4.852, -2.794, -7.532], [-3.218, -5.592, -7.518], [0.006, -5.593, -7.496], [-3.247, -0.024, -7.502], [3.231, -11.215, -7.508], [-1.61, -8.426, -7.488], [1.619, -8.403, -7.487], [-1.617, -8.415, -5.52], [-3.232, -5.601, -5.544], [-4.855, -2.801, -5.556], [1.62, -8.41, -5.519], [0.002, -5.602, -5.526], [-1.626, -2.808, -5.555], [-0.003, -11.226, -5.532], [-0.002, -0.001, -5.537], [-3.238, -9.351, -4.899], [1.626, -6.535, -4.903], [-0.0, -3.729, -4.907], [0.003, -9.354, -4.9], [-1.617, -6.54, -4.901], [-3.242, -3.735, -4.901], [-4.862, -0.937, -4.901], [-1.62, -0.941, -4.905], [-3.239, -9.35, -2.929], [1.619, -6.545, -2.929], [0.0, -3.74, -2.929], [0.0, -9.35, -2.929], [-1.619, -6.545, -2.929], [-3.239, -3.74, -2.929], [-4.858, -0.935, -2.929], [-1.619, -0.935, -2.929], [-1.619, -8.415, -2.296], [-3.239, -5.61, -2.296], [-4.858, -2.805, -2.296], [1.619, -8.415, -2.296], [0.0, -5.61, -2.296], [-1.619, -2.805, -2.296], [0.0, -11.219, -2.296], [0.0, 0.0, -2.296], [-1.619, -8.415, -0.316], [-3.239, -5.61, -0.316], [-4.858, -2.805, -0.316], [1.619, -8.415, -0.316], [0.0, -5.61, -0.316], [-1.619, -2.805, -0.316], [0.0, -11.219, -0.316], [0.0, 0.0, -0.316], [-3.239, -9.35, 0.316], [1.619, -6.545, 0.316], [0.0, -3.74, 0.316], [0.0, -9.35, 0.316], [-1.619, -6.545, 0.316], [-3.239, -3.74, 0.316], [-4.858, -0.935, 0.316], [-1.619, -0.935, 0.316], [-3.239, -9.35, 2.296], [1.619, -6.545, 2.296], [0.0, -3.74, 2.296], [0.0, -9.35, 2.296], [-1.619, -6.545, 2.296], [-3.239, -3.74, 2.296], [-4.858, -0.935, 2.296], [-1.619, -0.935, 2.296], [-1.619, -8.415, 2.929], [-3.239, -5.61, 2.929], [-4.858, -2.805, 2.929], [1.619, -8.415, 2.929], [0.0, -5.61, 2.929], [-1.619, -2.805, 2.929], [0.0, -11.219, 2.929], [0.0, 0.0, 2.929], [-1.619, -8.41, 4.907], [-3.237, -5.61, 4.904], [-4.86, -2.79, 4.91], [1.62, -8.411, 4.907], [-0.0, -5.606, 4.902], [-1.622, -2.791, 4.9], [-0.004, -11.216, 4.9], [-0.002, 0.005, 4.911], [-3.238, -9.344, 5.537], [1.618, -6.54, 5.527], [-0.007, -3.733, 5.513], [0.0, -9.35, 5.526], [-1.616, -6.541, 5.531], [-3.237, -3.736, 5.511], [-4.856, -0.918, 5.546], [-1.627, -0.924, 5.533], [-1.598, -8.413, 8.123], [0.005, -5.586, 8.138], [-1.63, -2.786, 8.133], [3.218, -11.217, 8.129], [-3.231, -3.741, 7.486], [0.004, -9.357, 7.5], [-4.849, -0.904, 7.533], [1.617, -6.532, 7.506], [-1.607, -6.54, 7.513], [-0.02, -3.727, 7.487], [-3.234, -9.338, 7.52], [-1.641, -0.917, 7.511], [-3.233, -5.606, 8.116], [-4.86, -2.806, 8.063], [1.606, -8.406, 8.123], [0.011, -11.195, 8.206], [-1.595, -6.532, 10.793], [0.017, -3.663, 10.794], [-3.227, -9.329, 10.684], [-1.632, -0.908, 10.955], [-3.211, -5.598, 10.102], [-4.854, -2.803, 10.029], [1.615, -8.411, 10.09], [0.011, -11.164, 10.212], [0.033, -5.562, 10.124], [-0.038, 0.012, 10.12], [-1.634, -2.764, 10.103], [-1.572, -8.409, 10.111], [1.669, -6.521, 10.808], [-4.871, -0.929, 10.697], [0.05, -9.303, 10.982], [-3.258, -3.732, 10.778], [-1.883, -8.442, 12.782], [-0.883, -5.069, 12.85], [0.25, -1.629, 12.799], [0.52, -7.338, 12.929], [-2.181, -2.737, 12.889], [2.254, -9.122, 13.119], [-3.527, -6.55, 13.079], [-4.611, -3.555, 13.031], [-0.654, -12.154, 13.11], [-2.814, -4.551, 14.434], [1.629, -11.65, 13.754], [-1.325, -6.779, 14.48], [-0.028, -9.639, 13.779], [1.13, -5.507, 14.459], [-2.436, -10.632, 13.91], [-0.322, -3.331, 14.416], [0.711, -7.7, 15.66], [-3.384, -6.509, 15.768], [-2.327, -2.365, 15.614], [-1.847, -8.898, 15.617], [-4.741, -3.482, 15.704], [2.048, -10.02, 15.581], [-0.877, -5.009, 16.035], [-0.442, -11.299, 15.576], [3.461, -12.416, 15.556], [-0.31, -2.936, 17.248], [-4.243, -1.735, 17.333], [1.516, -11.834, 17.278], [1.222, -5.663, 17.192], [-2.921, -4.236, 17.239], [-3.829, -8.358, 17.313], [-1.317, -7.104, 17.252], [-2.433, -10.689, 17.233], [0.114, -9.518, 17.29], [-2.223, -2.465, 18.898], [3.51, -12.442, 18.95], [-0.438, -11.241, 18.994], [-0.824, -4.996, 18.698], [-4.833, -3.725, 18.762], [0.636, -7.559, 18.761], [-3.306, -6.289, 18.662], [2.063, -10.087, 18.949], [-1.886, -8.888, 18.875], [-0.226, -3.21, 20.386], [-4.214, -1.97, 20.426], [1.581, -11.877, 20.568], [1.19, -5.657, 20.26], [-2.826, -4.467, 20.27], [-3.885, -8.077, 20.297], [-1.388, -6.885, 20.232], [-2.466, -10.609, 20.576], [0.075, -9.316, 20.434]]}}, {"contact_face": "(100)", "contact_strains_percent": [-2.9, -3.9], "area_angstrom2": 63.6, "formula": "Cu32O61Zn101", "electron_barrier_eV": -0.21, "hole_barrier_eV": 2.71, "interface_energy_J_per_m2": 1.29, "rough_electron_barrier_at_the_opposite_face_eV": 0.01, "k_mesh": [6, 2, 1], "largest_force_eV_per_angstrom": 0.055, "relaxation_settled": true, "thickest_mixed_layer_angstrom": 0.0, "contact_atoms": 72, "contact_atoms_over_3.6_angstrom_from_the_semiconductors": 52, "structure_from_the_learned_potential": {"lattice_angstrom": [[0.0, 5.61, 0.0], [-11.336, -2.805, 0.0], [2.965, 2.988, 37.508]], "species": ["Zn", "Zn", "Zn", "Zn", "Zn", "Zn", "Zn", "Zn", "Cu", "Cu", "Cu", "Cu", "Cu", "Cu", "Cu", "Cu", "Zn", "Zn", "Zn", "Zn", "Zn", "Zn", "Zn", "Zn", "O", "O", "O", "O", "O", "O", "O", "Zn", "Zn", "Zn", "Zn", "Zn", "Zn", "Zn", "O", "O", "O", "O", "O", "O", "O", "Zn", "Zn", "Zn", "Zn", "Zn", "Zn", "Zn", "O", "O", "O", "O", "O", "O", "O", "Zn", "Zn", "Zn", "Zn", "Zn", "Zn", "Zn", "O", "O", "O", "O", "O", "O", "O", "Zn", "Zn", "Zn", "Zn", "Zn", "Zn", "Zn", "O", "O", "O", "O", "O", "O", "O", "Zn", "Zn", "Zn", "Zn", "Zn", "Zn", "Zn", "O", "O", "O", "O", "O", "O", "O", "Zn", "Zn", "Zn", "Zn", "Zn", "Zn", "Zn", "O", "O", "O", "O", "O", "O", "O", "Zn", "Zn", "Zn", "Zn", "Zn", "Zn", "Zn", "Zn", "Zn", "Zn", "Zn", "O", "O", "Zn", "O", "O", "O", "O", "O", "Zn", "Zn", "Zn", "Zn", "Zn", "Zn", "Zn", "O", "O", "O", "O", "O", "Zn", "Zn", "Zn", "Zn", "Zn", "Zn", "Zn", "Zn", "Cu", "Cu", "Cu", "Cu", "Cu", "Cu", "Cu", "Cu", "Zn", "Zn", "Zn", "Zn", "Zn", "Zn", "Zn", "Zn", "Cu", "Cu", "Cu", "Cu", "Cu", "Cu", "Cu", "Cu", "Zn", "Zn", "Zn", "Zn", "Zn", "Zn", "Zn", "Zn", "Cu", "Cu", "Cu", "Cu", "Cu", "Cu", "Cu", "Cu"], "cartesian_positions_angstrom": [[-8.395, 2.86, -15.904], [-3.038, 0.051, -15.964], [-11.264, -2.754, -15.879], [-3.007, 2.86, -15.918], [-8.432, 0.052, -15.844], [-5.688, 2.864, -15.868], [-5.711, 0.052, -15.857], [-11.263, 0.053, -15.835], [-9.816, 1.546, -14.29], [-9.817, -1.445, -14.287], [-1.536, 1.368, -14.4], [-1.536, 4.342, -14.4], [-4.298, 1.439, -14.212], [-7.073, -1.366, -14.189], [-7.07, 1.474, -14.193], [-4.3, 4.278, -14.208], [-11.371, 0.051, -13.089], [-8.692, 0.062, -12.687], [-2.659, 2.865, -12.754], [-11.383, -2.766, -12.794], [-5.808, 0.061, -12.641], [-5.526, 2.863, -12.639], [-8.41, 2.86, -12.644], [-2.906, 0.055, -12.705], [-9.638, 0.004, -10.848], [-1.686, 2.808, -10.894], [-11.342, 2.798, -10.817], [-6.414, -0.006, -10.74], [-4.918, 2.798, -10.741], [-8.123, 2.798, -10.71], [-3.21, -0.008, -10.758], [-11.334, -0.916, -10.238], [-9.754, 1.842, -10.114], [-1.596, 4.638, -10.128], [-8.049, -0.946, -10.079], [-3.273, 1.855, -10.111], [-6.518, 1.84, -10.054], [-4.806, -0.962, -10.066], [-11.335, -0.921, -8.257], [-9.729, 1.87, -8.16], [-8.092, -0.933, -8.133], [-1.609, 4.673, -8.174], [-3.236, 1.871, -8.16], [-6.484, 1.865, -8.109], [-4.843, -0.939, -8.119], [-11.339, -2.775, -7.533], [-9.734, -0.004, -7.521], [-1.604, 2.801, -7.526], [-8.116, 2.8, -7.49], [-3.217, 0.001, -7.498], [-6.47, -0.01, -7.476], [-4.854, 2.796, -7.484], [-9.724, 0.001, -5.558], [-6.478, -0.001, -5.523], [-8.105, 2.806, -5.534], [-3.23, 0.002, -5.541], [-4.854, 2.804, -5.529], [-0.002, 0.008, -5.567], [-1.613, 2.806, -5.563], [-0.002, 1.868, -4.897], [-8.106, -0.933, -4.897], [-9.727, 1.868, -4.902], [-4.852, -0.933, -4.895], [-6.481, 1.873, -4.895], [-1.611, 4.672, -4.902], [-3.23, 1.871, -4.897], [0.0, 1.87, -2.929], [-8.097, -0.935, -2.929], [-9.716, 1.87, -2.929], [-4.858, -0.935, -2.929], [-6.478, 1.87, -2.929], [-1.619, 4.675, -2.929], [-3.239, 1.87, -2.929], [-9.716, 0.0, -2.296], [-6.478, 0.0, -2.296], [-8.097, 2.805, -2.296], [-3.239, 0.0, -2.296], [-4.858, 2.805, -2.296], [0.0, 0.0, -2.296], [-1.619, 2.805, -2.296], [-9.716, 0.0, -0.316], [-6.478, 0.0, -0.316], [-8.097, 2.805, -0.316], [-3.239, 0.0, -0.316], [-4.858, 2.805, -0.316], [0.0, 0.0, -0.316], [-1.619, 2.805, -0.316], [0.0, 1.87, 0.316], [-8.097, -0.935, 0.316], [-9.716, 1.87, 0.316], [-4.858, -0.935, 0.316], [-6.478, 1.87, 0.316], [-1.619, 4.675, 0.316], [-3.239, 1.87, 0.316], [0.0, 1.87, 2.296], [-8.097, -0.935, 2.296], [-9.716, 1.87, 2.296], [-4.858, -0.935, 2.296], [-6.478, 1.87, 2.296], [-1.619, 4.675, 2.296], [-3.239, 1.87, 2.296], [-9.716, 0.0, 2.929], [-6.478, 0.0, 2.929], [-8.097, 2.805, 2.929], [-3.239, 0.0, 2.929], [-4.858, 2.805, 2.929], [0.0, 0.0, 2.929], [-1.619, 2.805, 2.929], [-9.712, 0.007, 4.93], [-6.502, -0.003, 4.912], [-8.124, 2.818, 4.935], [-3.241, -0.007, 4.927], [-4.872, 2.805, 4.922], [0.02, 0.002, 4.928], [-1.593, 2.792, 4.912], [0.024, 1.865, 5.538], [-8.11, -0.93, 5.562], [-9.718, 1.855, 5.576], [-4.887, -0.926, 5.487], [-6.509, 1.865, 5.492], [-1.599, 4.664, 5.477], [-3.229, 1.884, 5.467], [-11.369, 2.806, 8.154], [-6.513, 0.029, 8.24], [-4.881, 2.795, 7.972], [-1.58, 2.783, 8.124], [-8.098, -0.92, 7.572], [-11.303, -0.961, 7.544], [-3.234, 0.018, 7.927], [-3.218, 1.912, 7.468], [-4.904, -0.908, 7.496], [-1.604, 4.654, 7.476], [-6.521, 1.861, 7.484], [-9.728, 1.828, 7.597], [-8.097, 2.829, 8.145], [-9.709, -0.072, 8.294], [-3.331, 1.891, 10.58], [-5.035, -0.772, 10.217], [-1.438, 4.849, 10.366], [-6.468, 1.528, 10.456], [-10.124, 2.034, 10.203], [-3.197, 0.029, 9.939], [-8.18, 2.524, 10.114], [-4.972, 2.859, 9.993], [-9.842, 0.076, 10.297], [-1.646, 2.879, 10.127], [-0.123, 2.413, 11.385], [-8.567, 0.13, 11.85], [-8.465, 3.079, 12.015], [-11.302, 2.891, 12.261], [-5.522, 0.222, 12.464], [-2.688, 0.241, 12.615], [-5.508, 3.118, 12.512], [-2.791, 3.124, 12.683], [-9.869, -1.124, 13.619], [-7.286, -1.126, 13.628], [-7.234, 1.592, 13.55], [-9.814, 1.536, 13.647], [-1.05, 1.766, 13.739], [-4.172, 1.617, 14.062], [-4.17, 4.514, 14.115], [-1.126, 4.362, 13.895], [-5.831, 3.043, 15.301], [-5.872, 0.251, 15.303], [-8.469, 3.021, 15.328], [-2.576, 3.02, 15.481], [-8.482, 0.237, 15.385], [-2.538, 0.278, 15.458], [-11.132, -2.556, 15.37], [-11.106, 0.221, 15.47], [-4.283, 4.466, 16.729], [-7.094, -1.178, 17.004], [-9.761, -1.205, 17.057], [-1.141, 1.627, 17.071], [-4.293, 1.628, 16.742], [-7.078, 1.649, 17.02], [-9.762, 1.671, 17.035], [-1.156, 4.461, 17.024], [-2.824, 3.049, 18.308], [-5.542, 3.05, 18.448], [-8.39, 3.037, 18.668], [-11.158, -2.58, 18.655], [-2.825, 0.235, 18.334], [-5.546, 0.231, 18.458], [-8.398, 0.238, 18.645], [-11.149, 0.249, 18.625], [-4.106, 4.429, 20.02], [-6.864, -1.172, 20.1], [-9.8, -1.168, 20.236], [-1.454, 1.645, 19.932], [-4.108, 1.655, 20.011], [-6.862, 1.643, 20.096], [-9.797, 1.639, 20.248], [-1.46, 4.44, 19.945]]}, "structure_relaxed_in_r2scan": {"lattice_angstrom": [[0.0, 5.61, 0.0], [-11.336, -2.805, 0.0], [2.97, 2.997, 37.562]], "species": ["Zn", "Zn", "Zn", "Zn", "Zn", "Zn", "Zn", "Zn", "Cu", "Cu", "Cu", "Cu", "Cu", "Cu", "Cu", "Cu", "Zn", "Zn", "Zn", "Zn", "Zn", "Zn", "Zn", "Zn", "O", "O", "O", "O", "O", "O", "O", "Zn", "Zn", "Zn", "Zn", "Zn", "Zn", "Zn", "O", "O", "O", "O", "O", "O", "O", "Zn", "Zn", "Zn", "Zn", "Zn", "Zn", "Zn", "O", "O", "O", "O", "O", "O", "O", "Zn", "Zn", "Zn", "Zn", "Zn", "Zn", "Zn", "O", "O", "O", "O", "O", "O", "O", "Zn", "Zn", "Zn", "Zn", "Zn", "Zn", "Zn", "O", "O", "O", "O", "O", "O", "O", "Zn", "Zn", "Zn", "Zn", "Zn", "Zn", "Zn", "O", "O", "O", "O", "O", "O", "O", "Zn", "Zn", "Zn", "Zn", "Zn", "Zn", "Zn", "O", "O", "O", "O", "O", "O", "O", "Zn", "Zn", "Zn", "Zn", "Zn", "Zn", "Zn", "Zn", "Zn", "Zn", "Zn", "O", "O", "Zn", "O", "O", "O", "O", "O", "Zn", "Zn", "Zn", "Zn", "Zn", "Zn", "Zn", "O", "O", "O", "O", "O", "Zn", "Zn", "Zn", "Zn", "Zn", "Zn", "Zn", "Zn", "Cu", "Cu", "Cu", "Cu", "Cu", "Cu", "Cu", "Cu", "Zn", "Zn", "Zn", "Zn", "Zn", "Zn", "Zn", "Zn", "Cu", "Cu", "Cu", "Cu", "Cu", "Cu", "Cu", "Cu", "Zn", "Zn", "Zn", "Zn", "Zn", "Zn", "Zn", "Zn", "Cu", "Cu", "Cu", "Cu", "Cu", "Cu", "Cu", "Cu"], "cartesian_positions_angstrom": [[-8.376, 2.859, -15.93], [-3.063, 0.045, -15.98], [-11.257, -2.758, -15.897], [-3.025, 2.855, -15.929], [-8.417, 0.042, -15.856], [-5.702, 2.861, -15.885], [-5.724, 0.038, -15.871], [-11.256, 0.045, -15.862], [-9.797, 1.556, -14.314], [-9.807, -1.458, -14.308], [-1.55, 1.352, -14.426], [-1.555, 4.349, -14.426], [-4.304, 1.432, -14.217], [-7.064, -1.376, -14.185], [-7.067, 1.475, -14.198], [-4.31, 4.27, -14.21], [-11.372, 0.051, -13.163], [-8.727, 0.052, -12.701], [-2.636, 2.857, -12.766], [-11.383, -2.768, -12.812], [-5.839, 0.056, -12.632], [-5.498, 2.855, -12.624], [-8.391, 2.859, -12.642], [-2.935, 0.048, -12.7], [-9.615, 0.004, -10.812], [-1.708, 2.806, -10.857], [-11.343, 2.805, -10.821], [-6.392, -0.003, -10.701], [-4.941, 2.798, -10.696], [-8.138, 2.802, -10.688], [-3.198, -0.004, -10.736], [-11.334, -0.903, -10.264], [-9.764, 1.844, -10.119], [-1.588, 4.639, -10.134], [-8.034, -0.943, -10.076], [-3.286, 1.858, -10.107], [-6.537, 1.842, -10.044], [-4.79, -0.961, -10.06], [-11.336, -0.921, -8.26], [-9.734, 1.869, -8.15], [-8.088, -0.935, -8.117], [-1.606, 4.671, -8.165], [-3.241, 1.869, -8.143], [-6.491, 1.864, -8.087], [-4.839, -0.94, -8.1], [-11.341, -2.771, -7.542], [-9.735, -0.006, -7.534], [-1.603, 2.799, -7.538], [-8.123, 2.8, -7.493], [-3.212, -0.0, -7.501], [-6.467, -0.012, -7.477], [-4.858, 2.794, -7.487], [-9.726, -0.001, -5.556], [-6.478, -0.004, -5.512], [-8.107, 2.804, -5.524], [-3.228, 0.0, -5.531], [-4.854, 2.802, -5.519], [-0.002, 0.009, -5.563], [-1.612, 2.804, -5.561], [-0.001, 1.869, -4.903], [-8.108, -0.932, -4.903], [-9.729, 1.866, -4.908], [-4.85, -0.934, -4.9], [-6.482, 1.873, -4.9], [-1.609, 4.67, -4.908], [-3.228, 1.872, -4.904], [0.0, 1.87, -2.929], [-8.097, -0.935, -2.929], [-9.716, 1.87, -2.929], [-4.858, -0.935, -2.929], [-6.478, 1.87, -2.929], [-1.619, 4.675, -2.929], [-3.239, 1.87, -2.929], [-9.716, 0.0, -2.296], [-6.478, 0.0, -2.296], [-8.097, 2.805, -2.296], [-3.239, 0.0, -2.296], [-4.858, 2.805, -2.296], [0.0, 0.0, -2.296], [-1.619, 2.805, -2.296], [-9.716, 0.0, -0.316], [-6.478, 0.0, -0.316], [-8.097, 2.805, -0.316], [-3.239, 0.0, -0.316], [-4.858, 2.805, -0.316], [0.0, 0.0, -0.316], [-1.619, 2.805, -0.316], [0.0, 1.87, 0.316], [-8.097, -0.935, 0.316], [-9.716, 1.87, 0.316], [-4.858, -0.935, 0.316], [-6.478, 1.87, 0.316], [-1.619, 4.675, 0.316], [-3.239, 1.87, 0.316], [0.0, 1.87, 2.296], [-8.097, -0.935, 2.296], [-9.716, 1.87, 2.296], [-4.858, -0.935, 2.296], [-6.478, 1.87, 2.296], [-1.619, 4.675, 2.296], [-3.239, 1.87, 2.296], [-9.716, 0.0, 2.929], [-6.478, 0.0, 2.929], [-8.097, 2.805, 2.929], [-3.239, 0.0, 2.929], [-4.858, 2.805, 2.929], [0.0, 0.0, 2.929], [-1.619, 2.805, 2.929], [-9.71, 0.001, 4.916], [-6.507, -0.004, 4.897], [-8.123, 2.821, 4.919], [-3.237, -0.004, 4.909], [-4.87, 2.797, 4.906], [0.022, 0.0, 4.91], [-1.59, 2.788, 4.904], [0.03, 1.859, 5.554], [-8.109, -0.929, 5.579], [-9.716, 1.853, 5.574], [-4.885, -0.928, 5.476], [-6.511, 1.864, 5.496], [-1.595, 4.666, 5.477], [-3.227, 1.884, 5.482], [-11.36, 2.78, 8.195], [-6.483, 0.029, 8.24], [-4.887, 2.8, 7.986], [-1.568, 2.788, 8.116], [-8.086, -0.918, 7.581], [-11.293, -0.979, 7.548], [-3.229, 0.006, 7.942], [-3.218, 1.91, 7.471], [-4.891, -0.917, 7.455], [-1.598, 4.654, 7.454], [-6.52, 1.862, 7.472], [-9.722, 1.816, 7.564], [-8.104, 2.824, 8.157], [-9.702, -0.064, 8.312], [-3.33, 1.9, 10.543], [-5.07, -0.769, 10.246], [-1.462, 4.846, 10.443], [-6.484, 1.483, 10.447], [-10.136, 2.049, 10.254], [-3.212, 0.027, 9.929], [-8.169, 2.52, 10.112], [-4.986, 2.862, 9.992], [-9.83, 0.086, 10.308], [-1.642, 2.879, 10.096], [-0.132, 2.418, 11.372], [-8.585, 0.138, 11.897], [-8.47, 3.08, 12.026], [-11.288, 2.919, 12.291], [-5.547, 0.222, 12.495], [-2.679, 0.261, 12.618], [-5.512, 3.092, 12.507], [-2.804, 3.096, 12.682], [-9.862, -1.117, 13.636], [-7.278, -1.151, 13.654], [-7.242, 1.596, 13.572], [-9.826, 1.549, 13.679], [-1.04, 1.782, 13.746], [-4.178, 1.612, 14.08], [-4.17, 4.515, 14.106], [-1.135, 4.362, 13.887], [-5.826, 3.04, 15.324], [-5.87, 0.251, 15.331], [-8.47, 3.016, 15.351], [-2.58, 3.019, 15.484], [-8.482, 0.243, 15.398], [-2.526, 0.284, 15.449], [-11.135, -2.556, 15.384], [-11.106, 0.228, 15.485], [-4.274, 4.472, 16.757], [-7.1, -1.173, 17.02], [-9.761, -1.204, 17.072], [-1.146, 1.625, 17.082], [-4.284, 1.622, 16.78], [-7.082, 1.651, 17.045], [-9.765, 1.675, 17.055], [-1.164, 4.463, 17.034], [-2.814, 3.053, 18.317], [-5.55, 3.057, 18.463], [-8.392, 3.038, 18.7], [-11.162, -2.581, 18.674], [-2.813, 0.233, 18.353], [-5.554, 0.228, 18.48], [-8.399, 0.24, 18.675], [-11.156, 0.252, 18.642], [-4.104, 4.428, 20.029], [-6.862, -1.173, 20.125], [-9.806, -1.163, 20.272], [-1.453, 1.65, 19.947], [-4.102, 1.66, 20.004], [-6.853, 1.648, 20.119], [-9.809, 1.638, 20.278], [-1.466, 4.444, 19.977]]}}], "notes_on_the_results": {"notes": ["at electron barriers under 0.37 eV the Fermi level is inside r²SCAN's own conduction band, whose electrons may hold the barrier up", "the search could add or remove atoms at the chemical potentials given, as if from a reservoir, and the interface energy includes what that gained; had the two crystals been their only source, with pure elements left over, the same cells would give 1.20 J/m², or less if those elements reacted in turn"]}, "run_times": ["structure search with the learned potential PET-MAD, 5 runs (108 to 223 atoms): 494 to 1,314 s each on 16 vCPUs (AMD EPYC).", "r²SCAN relaxation in our DFT code, 4 runs (108 to 223 atoms): 81 to 396 s each on 16 vCPUs (Intel Xeon).", "r²SCAN single point in our DFT code (143 atoms): 1,701 s on 16 vCPUs (Intel Xeon).", "r²SCAN single point in our DFT code, 3 runs (108 to 223 atoms): 278 to 386 s each on 16 vCPUs (Intel Xeon)."]}